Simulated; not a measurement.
{"formula": "Rb3NaPbO4", "space_group": "P2_1/c", "property": "refractive index and optical absorption", "method": {"name": "r²SCAN by independent particles, moved to HSE06's gap, without excitons, local fields, phonons or spin–orbit coupling", "program": "dft", "known_error": "In our tests on 54 crystals with direct gaps over 1.2 eV, it missed the refractive index measured below the gap by 3% on average, while Abbe numbers were about a quarter too high, and absorption near the edge was often only half the measured."}, "notes": ["If p, d or f levels of Pb form a band edge, spin–orbit coupling mixes them, which can brighten a weak or forbidden transition, though not one that parity forbids.", "The onsets share the error of HSE06's gap. In our tests on 150 semiconductors to which it gave 1 to 4 eV, HSE06 missed the measured gap by 0.3 eV on average, and was up to about 1 eV too narrow in ionic ones.", "The remaining notes are on the crystal's structure and ground state.", "The gap in r²SCAN is typically 20 to 30% too narrow, by our tests."], "values": {"refractive_index_at_long_wavelengths": 1.78, "electronic_permittivity": 3.16, "refractive_index_at_589_nm": 1.85, "refractive_index_at_589_nm_by_polarisation": {"at 8° from c": 1.83, "nearly perpendicular to the bc plane": 1.86, "along b": 1.86}, "birefringence_at_long_wavelengths": 0.02, "birefringence_at_589_nm": 0.024, "abbe_number": 12, "onset_of_direct_absorption_at_1_per_μm_eV": 3.18, "onset_above_band_gap_eV": 0.04, "onset_of_direct_absorption_at_10_per_μm_eV": 3.57, "direct_absorption_at_589_nm_per_μm": 0, "efficiency_of_an_ideal_solar_cell_0.5_μm_thick_by_direct_absorption_percent": 2.9}, "structure": {"cell": {"a": 11.003, "b": 6.65, "c": 11.125, "beta": 111.82}, "sites": [["Rb", "4e", 0.0305, 0.1798, 0.1696], ["Rb", "4e", 0.3172, 0.6201, 0.892], ["Rb", "4e", 0.4578, 0.1097, 0.8137], ["Na", "4e", 0.1244, 0.6194, 0.1094], ["Pb", "4e", 0.2406, 0.1445, 0.9903], ["O", "4e", 0.1043, 0.1222, 0.4529], ["O", "4e", 0.2052, 0.0078, 0.8119], ["O", "4e", 0.2254, 0.5754, 0.6169], ["O", "4e", 0.4293, 0.2385, 0.5562]], "relaxed_in": "r²SCAN", "starting_structure": "a calculated one from the Materials Project"}, "ground_state": {"method": "r²SCAN", "program": "dft", "energy_above_hull_meV_per_atom": 0, "magnetic_order": "none"}, "notes_on_the_results": {"notes": ["Every transition is moved up by 0.98 eV, which makes the least direct gap 3.15 eV, as in HSE06. That is also its band gap.", "The transition across r²SCAN's least direct gap, at Γ, is weak: its Kane energy 2|p|²/m is 0.88 eV, as a mean over polarisations. That is summed over the 2 transitions within about 0.03 eV of the lowest. The first transition at that point whose mean Kane energy is 1 eV or more lies 0.06 eV higher.", "The polarisations' onsets lie close together: their spread, from where one reaches 1 per μm to where all do, is 0.06 eV.", "Up to 10 eV, the mean ε₂, smoothed by 0.1 eV, has peaks of 3.7 at 4.4 eV, 2.2 at 6.1 eV and 2.4 at 8.6 eV.", "Sunlight (AM1.5G) offers 1.2 mA/cm² above the band gap of 3.15 eV, of which a film 500 nm thick on a mirror, with no reflection at its front, absorbs 1.1. With only the radiative loss of a perfect absorber with that gap, a film's efficiency would be 2.9%."]}, "run_times": {"this_property": ["HSE06 single point with band energies (36 atoms, 12 k-points, bands at 5 k-points): 37 s on 32 vCPUs (AMD EPYC).", "r²SCAN single point with independent-particle optics (36 atoms, 24 k-points, 12-point k-mesh for the optics, 291 bands, k·p interpolation between the k-points): 43 s on 16 vCPUs (AMD EPYC).", "r²SCAN single point with independent-particle optics (36 atoms, 24 k-points, 1 k-point for the optics, 58 empty bands): 21 s on 16 vCPUs (AMD EPYC).", "Together these used 37 vCPU-minutes."]}}